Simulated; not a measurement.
{"material": "amorphous SiO₂/largely crystalline HfO₂ with an oxide layer of 75% Ho and 25% Ba", "family": "dipole layers between amorphous silica and largely crystalline hafnia", "design": {"dopant": "Ba", "codopant": "Ho", "share": 75}, "added_cations_1e14_per_cm2": {"Ba": 1.81, "Ho": 5.44}, "method": "Learned potentials made this structure. NEP89 quenched the two films, and PET-MAD relaxed them, and then, with every mass set to 25 u, melted the middle of the stack at 5000 K, held it at 3200 K for 4.5 ps, cooled it to 1400 K in 9 ps and then to 100 K, and relaxed it. r²SCAN in our DFT code at 500 eV (PAW, Γ point, dipole correction) then relaxed it for up to 12 steps, towards 0.12 eV/Å. Atoms tagged 0 stayed where the potentials put them, and those tagged 2 moved as one body. The undoped stacks' and crystalline oxides' values were calculated beforehand in our DFT code, with the same PAW files. A threshold shift is the vacuum step of a blank, which is the same stack with a layer of HfO₂, less this stack's. The learned potential is poor for open 4f shells, so it melted Y in place of Ho, and only the DFT relaxation tells the two apart. There Ho is trivalent, with its 4f electrons held in the core, so their levels are left out of the gap.", "check_against_measurements": "This method missed its check: for six elements, differences between mean shifts were 0.32 V off, where 0.25 was allowed and predicting no change gives 0.44. That supports a large change's direction, and not its size. The other quantities are unchecked. No measured shift was compared for Ba. No measured shift was compared for Ho.", "limits": "There is no silicon channel, gate metal or fixed charge, and the layer was put at the interface by hand. The potentials have no explicit long-range electrostatics. PET-MAD's energies favour large dipoles more than r²SCAN's do, so it probably exaggerates differences between layers. The slab's free faces can set its gap. The melt's height is fixed by an assumed volume for each oxide, which the added thickness mostly repeats.", "note": "This is one small glass. Its step scatters from glass to glass by 0.6 to 1.2 V, depending on the layer, so only the mean of many is a prediction. A state's shares are as our DFT code divides it among the atoms, and another division would give other shares.", "caution": "Some of these results are doubtful; see the notes after them.", "zero_of_the_shifts": "The blank only adds HfO₂ to HfO₂, which should shift nothing, yet its vacuum step lies 0.26 ± 0.05 V from that of the stack with no layer, for an unknown cause. So the zero of these shifts is unsure by about that much, and those from the blank were mostly more negative than the measured ones.", "threshold_shift_of_all_cells_V": {"mean": -0.553, "standard_error": 0.078, "cells": 128, "mean_from_the_stack_with_no_layer": -0.289}, "r2SCAN": {"vacuum_step_hafnia_less_silica_eV": -0.776, "slab_gap_eV": 4.114, "highest_filled_state_shares": {"O": 0.94, "Si": 0.0, "Hf": 0.03, "Ho": 0.02, "Ba": 0.01}, "lowest_empty_state_shares": {"O": 0.4, "Si": 0.0, "Hf": 0.6, "Ho": 0.0, "Ba": 0.0}, "threshold_shift_V": -0.638, "largest_force_left_eV_per_angstrom": 0.088, "dopants": {"Ba": {"effective_coordination_number": 4.38, "oxygen_bond_angstrom": 2.696, "share_of_its_oxygens_on_Si": 0.44, "share_of_its_oxygens_on_Hf": 0.44}, "Ho": {"effective_coordination_number": 5.5, "oxygen_bond_angstrom": 2.254, "share_of_its_oxygens_on_Si": 0.39, "share_of_its_oxygens_on_Hf": 0.58}}, "Si_O_Si_bridges": 44, "oxygens_on_one_Si": 8, "O_O_bonds": 0}, "structure_from_the_learned_potentials": {"cell_angstrom": [10.5, 10.5, 29.0], "elements": "O O O O O Si Si O Si Si Si O Si Si O O O Si O Si Si O O Si Si Si O O O O O Si O O O O O O O O Si O O O Si O O O O O O O O Si O O O Si Si O Si Si Si O Si O Si O O O O O Hf O O O Hf O Hf O O O O O O O Hf O O O Hf Hf O O O O Hf O O O O O O Hf Hf O Hf O Hf O O Hf O O Hf Hf O O Hf O Hf O Hf O Hf O Hf O O Hf O Hf O O Hf O O O O O O O Hf Hf O Ho O O O O Ho Ho Ho Ba O Ho Ba O O O Ho O O", "tags": "1010110000001111001011010011000100110011101000010101110010110100101101102112222212121122122122212121111111122221112221122112111222121212212112111111111111111111111", "positions_angstrom": [[9.373, 7.415, 10.241], [6.463, 9.793, 5.177], [8.482, 5.883, 12.234], [7.145, 3.904, 5.558], [6.65, 3.917, 11.854], [9.34, 0.771, 8.936], [5.062, 9.721, 6.015], [4.737, 3.018, 6.101], [2.286, 0.317, 6.095], [1.471, 7.931, 7.364], [6.609, 5.971, 8.45], [3.157, 4.156, 7.831], [2.525, 5.027, 11.985], [8.544, 6.072, 10.626], [1.176, 8.062, 8.964], [4.155, 4.737, 12.467], [5.326, 6.929, 8.076], [5.747, 4.28, 6.293], [4.11, 9.672, 16.09], [3.699, 2.698, 7.291], [0.069, 8.515, 10.058], [4.615, 2.635, 11.017], [3.79, 0.089, 5.459], [5.15, 3.436, 12.295], [8.681, 3.822, 6.126], [6.807, 9.943, 8.444], [9.96, 9.971, 9.678], [3.439, 8.865, 12.267], [4.597, 8.189, 5.905], [6.177, 4.528, 7.844], [0.676, 4.201, 8.47], [3.735, 1.837, 9.935], [8.748, 3.639, 7.746], [8.982, 10.395, 5.238], [2.535, 6.609, 12.371], [7.022, 6.067, 10.006], [1.889, 9.407, 6.806], [8.011, 6.479, 7.73], [9.733, 2.174, 9.691], [7.701, 0.746, 8.902], [2.141, 4.059, 9.115], [4.516, 2.015, 8.51], [5.526, 10.49, 12.064], [9.978, 0.842, 7.454], [9.97, 1.032, 5.838], [5.452, 10.163, 7.554], [8.366, 7.775, 5.415], [2.294, 2.562, 9.75], [2.732, 6.909, 7.112], [0.838, 8.598, 11.487], [0.962, 0.732, 5.231], [1.403, 8.392, 13.99], [3.461, 0.371, 10.55], [1.99, 8.139, 12.541], [9.45, 2.54, 5.479], [2.49, 1.681, 6.968], [6.641, 5.439, 13.996], [7.912, 9.303, 5.756], [6.634, 9.33, 11.495], [6.454, 9.19, 9.846], [9.066, 6.73, 6.47], [7.647, 4.67, 13.006], [4.341, 6.862, 6.766], [4.889, 5.607, 5.861], [3.865, 10.436, 12.088], [9.337, 5.275, 5.788], [9.735, 3.667, 9.009], [6.321, 8.009, 12.336], [0.046, 7.358, 6.8], [2.459, 5.058, 10.344], [9.27, 4.732, 10.103], [7.828, 9.237, 7.39], [9.618, 9.565, 22.283], [1.63, 6.035, 19.814], [6.748, 9.672, 19.488], [0.231, 0.815, 22.003], [6.949, 7.814, 23.374], [5.798, 2.565, 23.813], [4.359, 2.563, 22.294], [2.99, 9.556, 23.756], [1.374, 0.462, 18.518], [0.546, 6.065, 23.819], [1.734, 2.572, 19.903], [5.799, 6.068, 23.813], [9.732, 2.336, 16.236], [9.316, 2.568, 20.14], [6.95, 4.315, 23.379], [2.989, 6.06, 23.767], [2.802, 2.707, 15.62], [0.231, 4.313, 22.006], [9.615, 2.565, 22.286], [2.896, 7.708, 19.69], [2.953, 0.813, 21.808], [5.478, 4.313, 21.997], [2.99, 2.555, 23.772], [4.07, 7.634, 18.041], [9.617, 6.065, 22.282], [4.231, 2.69, 20.055], [0.546, 2.562, 23.823], [6.646, 4.476, 18.135], [6.901, 2.355, 19.44], [4.487, 0.885, 18.174], [6.862, 6.122, 20.023], [5.424, 2.784, 18.2], [0.227, 6.077, 18.305], [8.544, 3.4, 13.419], [10.45, 9.543, 18.082], [5.48, 7.811, 21.988], [4.361, 6.061, 22.293], [2.956, 7.801, 21.807], [8.237, 2.569, 23.751], [7.989, 7.823, 19.594], [3.708, 6.551, 15.208], [4.164, 6.031, 20.148], [1.698, 7.81, 23.392], [1.696, 4.31, 23.399], [8.206, 4.315, 21.794], [9.361, 9.535, 20.125], [5.496, 6.09, 18.553], [8.206, 0.819, 21.794], [6.947, 0.816, 23.376], [9.363, 6.104, 20.156], [2.982, 0.942, 19.629], [8.237, 9.566, 23.744], [2.726, 4.274, 19.652], [1.11, 6.363, 16.5], [7.995, 0.703, 19.779], [2.954, 4.303, 21.815], [0.547, 9.563, 23.82], [4.363, 9.561, 22.285], [9.01, 0.651, 18.039], [1.698, 0.811, 23.394], [8.346, 0.669, 14.398], [0.234, 7.816, 21.998], [8.103, 4.37, 19.642], [5.798, 9.565, 23.806], [8.238, 6.069, 23.746], [0.236, 9.445, 16.186], [8.208, 7.813, 21.791], [9.427, 4.507, 18.186], [1.495, 4.28, 17.99], [5.476, 0.815, 21.992], [8.032, 1.287, 16.235], [5.454, 9.426, 17.643], [4.099, 4.451, 17.973], [0.124, 2.526, 18.258], [8.006, 10.081, 11.883], [1.447, 8.219, 18.441], [6.607, 7.646, 17.96], [9.359, 7.724, 18.107], [2.686, 4.803, 16.159], [7.428, 1.56, 12.712], [2.319, 8.215, 16.046], [0.622, 2.164, 14.075], [6.943, 10.05, 16.569], [4.282, 1.286, 15.195], [9.156, 8.616, 14.293], [3.732, 9.554, 20.123], [1.57, 4.115, 12.807], [6.197, 2.201, 16.41], [4.971, 6.697, 13.47], [5.441, 2.446, 13.53], [3.216, 0.762, 13.283]]}, "structure_after_r2SCAN": {"cell_angstrom": [10.5, 10.5, 29.0], "elements": "O O O O O Si Si O Si Si Si O Si Si O O O Si O Si Si O O Si Si Si O O O O O Si O O O O O O O O Si O O O Si O O O O O O O O Si O O O Si Si O Si Si Si O Si O Si O O O O O Hf O O O Hf O Hf O O O O O O O Hf O O O Hf Hf O O O O Hf O O O O O O Hf Hf O Hf O Hf O O Hf O O Hf Hf O O Hf O Hf O Hf O Hf O Hf O O Hf O Hf O O Hf O O O O O O O Hf Hf O Ho O O O O Ho Ho Ho Ba O Ho Ba O O O Ho O O", "tags": "1010110000001111001011010011000100110011101000010101110010110100101101102112222212121122122122212121111111122221112221122112111222121212212112111111111111111111111", "positions_angstrom": [[9.419, 7.434, 10.282], [6.463, 9.793, 5.177], [8.529, 5.936, 12.274], [7.145, 3.904, 5.558], [6.742, 4.136, 11.798], [9.315, 0.792, 8.924], [5.062, 9.721, 6.015], [4.737, 3.018, 6.101], [2.286, 0.317, 6.095], [1.471, 7.931, 7.364], [6.609, 5.971, 8.45], [3.157, 4.156, 7.831], [2.557, 5.258, 11.871], [8.56, 6.104, 10.661], [1.177, 8.062, 8.944], [4.188, 4.968, 12.317], [5.326, 6.929, 8.076], [5.747, 4.28, 6.293], [4.015, 10.506, 15.986], [3.699, 2.698, 7.291], [0.08, 8.551, 10.024], [4.722, 2.88, 10.875], [3.79, 0.089, 5.459], [5.212, 3.686, 12.164], [8.681, 3.822, 6.126], [6.807, 9.943, 8.444], [9.924, 9.969, 9.614], [3.562, 9.071, 12.284], [4.597, 8.189, 5.905], [6.177, 4.528, 7.844], [0.676, 4.201, 8.47], [3.778, 1.971, 9.956], [8.748, 3.639, 7.746], [8.982, 10.395, 5.238], [2.592, 6.844, 12.294], [7.046, 6.124, 10.0], [1.889, 9.407, 6.806], [8.011, 6.479, 7.73], [9.711, 2.192, 9.691], [7.681, 0.783, 8.842], [2.147, 4.14, 9.11], [4.516, 2.015, 8.51], [5.652, 10.692, 12.058], [9.978, 0.842, 7.454], [9.97, 1.032, 5.838], [5.452, 10.163, 7.554], [8.366, 7.775, 5.415], [2.325, 2.682, 9.818], [2.732, 6.909, 7.112], [0.946, 8.77, 11.361], [0.962, 0.732, 5.231], [1.424, 8.799, 13.839], [3.537, 0.542, 10.633], [2.06, 8.389, 12.463], [9.45, 2.54, 5.479], [2.49, 1.681, 6.968], [6.456, 5.727, 13.918], [7.912, 9.303, 5.756], [6.747, 9.522, 11.484], [6.479, 9.248, 9.865], [9.066, 6.73, 6.47], [7.532, 4.905, 13.096], [4.341, 6.862, 6.766], [4.889, 5.607, 5.861], [3.994, 10.662, 12.167], [9.337, 5.275, 5.788], [9.73, 3.69, 9.015], [6.49, 8.23, 12.363], [0.046, 7.358, 6.8], [2.478, 5.257, 10.229], [9.265, 4.751, 10.115], [7.828, 9.237, 7.39], [9.698, 10.588, 21.877], [1.689, 7.012, 19.458], [6.817, 10.683, 19.167], [0.31, 1.838, 21.598], [7.029, 8.837, 22.968], [5.878, 3.588, 23.408], [4.438, 3.586, 21.888], [3.07, 10.579, 23.35], [1.403, 1.462, 18.197], [0.626, 7.088, 23.414], [1.797, 3.566, 19.551], [5.878, 7.091, 23.408], [9.949, 3.208, 15.898], [9.381, 3.558, 19.738], [7.03, 5.338, 22.974], [3.068, 7.082, 23.362], [2.995, 3.473, 15.422], [0.311, 5.336, 21.601], [9.695, 3.588, 21.88], [2.926, 8.681, 19.319], [3.032, 1.836, 21.403], [5.558, 5.336, 21.592], [3.069, 3.578, 23.366], [4.052, 8.528, 17.674], [9.696, 7.088, 21.876], [4.296, 3.698, 19.684], [0.626, 3.585, 23.417], [6.705, 5.517, 17.747], [6.965, 3.396, 19.069], [4.499, 1.966, 17.745], [6.923, 7.156, 19.615], [5.5, 3.83, 17.793], [0.263, 7.047, 17.962], [8.22, 3.618, 13.788], [10.529, 10.564, 17.68], [5.559, 8.834, 21.582], [4.441, 7.084, 21.887], [3.036, 8.824, 21.402], [8.317, 3.592, 23.346], [8.054, 8.846, 19.189], [3.774, 7.251, 15.008], [4.233, 7.031, 19.769], [1.778, 8.833, 22.987], [1.776, 5.333, 22.993], [8.286, 5.338, 21.389], [9.445, 10.554, 19.703], [5.533, 7.096, 18.153], [8.286, 1.842, 21.388], [7.026, 1.838, 22.971], [9.426, 7.15, 19.736], [3.048, 1.969, 19.242], [8.317, 10.588, 23.338], [2.798, 5.264, 19.289], [1.068, 7.24, 16.142], [8.058, 1.73, 19.358], [3.033, 5.326, 21.409], [0.627, 10.586, 23.415], [4.443, 10.584, 21.88], [8.998, 1.597, 17.575], [1.778, 1.834, 22.989], [8.533, 1.092, 14.255], [0.314, 8.838, 21.593], [8.133, 5.372, 19.246], [5.878, 10.588, 23.401], [8.318, 7.092, 23.34], [0.507, 10.436, 15.81], [8.288, 8.836, 21.386], [9.458, 5.477, 17.802], [1.513, 5.239, 17.671], [5.556, 1.838, 21.586], [8.14, 2.384, 15.714], [5.419, 10.419, 17.444], [4.123, 5.439, 17.597], [0.185, 3.505, 17.937], [8.105, 10.33, 11.767], [1.453, 9.164, 18.087], [6.627, 8.691, 17.584], [9.381, 8.748, 17.625], [2.636, 5.558, 15.834], [7.479, 1.762, 12.575], [2.432, 8.993, 15.819], [0.989, 2.297, 14.077], [6.617, 11.313, 16.217], [4.509, 1.976, 15.208], [9.324, 9.05, 14.435], [3.853, 10.549, 19.628], [1.562, 4.379, 12.67], [6.314, 3.332, 16.067], [4.921, 7.044, 13.252], [5.522, 2.665, 13.357], [3.374, 1.032, 13.33]]}, "notes_on_the_results": {"known_limit": "Where our DFT code holds a lanthanide's 4f shell in the core, it uses pslibrary's PAW files with an added f projector. That projector was set by agreement with VASP, so a repeat in VASP isn't wholly independent. "}, "run_times": ["melt and quench of 2 cells with the learned potential PET-MAD, 64 runs (163 atoms): 2,783 to 5,676 s each on 4 vCPUs (AMD EPYC, Intel Xeon).", "r²SCAN relaxation in our DFT code, 128 runs (163 atoms): 131 to 1,271 s each on 16 vCPUs (AMD EPYC, Intel Xeon).", "HSE06 single point in our DFT code, 4 runs (163 atoms): 660 to 1,453 s each on 16 vCPUs (Intel Xeon)."]}